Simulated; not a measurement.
{"formula": "BiPO4", "space_group": "Pmn2_1", "property": "band gap", "method": {"name": "HSE06, without phonons or spin–orbit coupling, but for the values that name the coupling", "program": "dft", "known_error": "In our tests on 56 compounds of Tl, Pb or Bi, HSE06 without spin–orbit coupling missed the measured gap by 0.5 eV on average, and was usually too wide."}, "notes": ["HSE06's band edges were sought on its k-mesh, at points where the ground state's bands lie at or near their edges, and where its own levels pointed to a narrower gap. So a place that symmetry doesn't fix is usually taken from those bands, and is only rough.", "The change that spin–orbit coupling makes to the gap is from HSE06 made self-consistent with it.", "In our tests on 16 gaps under 4 eV, HSE06 with the coupling was 0.2 eV narrower than measured on average, and it can be 1 eV narrower in an ionic crystal.", "Coordinates of k are in the reciprocal axes of the conventional cell."], "caution": "The crystal's structure or ground state is in some doubt; see the notes after the results.", "values": {"band_gap_eV": 4.76, "gap_type": "indirect", "valence_top_at": "near k = (0.42, 0.5, 0)", "conduction_bottom_at": "zone-boundary point k = (0, 0.5, 0)", "least_direct_gap_eV": 4.84, "least_direct_gap_at": "near k = (0.33, 0.5, 0)", "band_gap_with_spin_orbit_eV": 3.67, "least_direct_gap_with_spin_orbit_eV": 3.82}, "measured": ["Measured on BiPO4 (P21/c): band gap 3.87 eV (powder, diffuse reflectance).", "Measured on BiPO4 (P21/c): optical gap 3.8 eV (from a Tauc plot for an indirect gap, at an unstated temperature, by diffuse reflectance, on a powder)."], "structure": {"cell": {"a": 6.983, "b": 4.845, "c": 4.781}, "sites": [["Bi", "2a", 0, 0.1279, 0], ["P", "2a", 0, 0.6797, 0.4664], ["O", "2a", 0, 0.3699, 0.4136], ["O", "2a", 0, 0.7101, 0.7863], ["O", "4b", 0.1726, 0.8317, 0.3285]], "relaxed_in": "r²SCAN", "starting_structure": "a calculated one from the Alexandria database"}, "ground_state": {"method": "r²SCAN", "program": "dft", "energy_above_hull_meV_per_atom": 29, "band_gap_eV": 4.0, "band_gap_with_spin_orbit_eV": 2.95, "magnetic_order": "none"}, "notes_on_the_results": {"notes": ["The remaining notes are on the crystal's structure and ground state.", "The crystal lies 29 meV per atom above another structure of this formula, one from the Materials Project in space group P2_1/c."]}, "run_times": {"this_property": ["HSE06 single point with band energies, 2 runs (12 atoms): 13 s (32 k-points, bands at 4 k-points) and 13 s (24 k-points, bands at 5 k-points) on 16 vCPUs (AMD EPYC).", "HSE06+SOC single point with band energies (12 atoms, 24 k-points, bands at 5 k-points): 54 s on 16 vCPUs (AMD EPYC).", "Together these used 21 vCPU-minutes."]}}